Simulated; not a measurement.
{"formula": "Ca0.25La0.75Ni2Ge2", "space_group": "I4/mmm", "property": "random alloy", "of": {"alloy": "Ca1-xLaxNi2Ge2", "x": 0.75}, "method": {"name": "r²SCAN on a special quasirandom cell of 80 atoms, at 0 K and without the entropy of mixing", "program": "The DFT code, and icet 4.0 for the arrangement", "known_error": "We have no test on such alloys, and in our tests on eight alloys of two metals, the mixing energy missed the measured or fitted one by 17 meV per atom on average, and by 48 in Cu–Au."}, "notes": ["In our tests two codes' mixing energies differed by up to 1.3 meV per atom, which here would be 0.03 eV in the interaction parameter.", "Neither end member was found to have moments, and the cell was calculated without spin.", "The cell holds only 4 Ca atoms, so it is a rough stand-in for a random alloy."], "structure": {"cell": {"a": 4.149, "c": 9.958}, "sites": [[{"Ca": 0.25, "La": 0.75}, "2a", 0, 0, 0], ["Ni", "4d", 0, 0.5, 0.25], ["Ge", "4e", 0, 0, 0.364]], "relaxed_in": "r²SCAN", "starting_structure": "one between the relaxed CaNi2Ge2 and LaNi2Ge2, both begun in the structure of CaNi2Ge2, which is a calculated one from the Materials Project"}, "values": {"mixing_energy_meV_per_atom": 2.1, "interaction_parameter_eV_per_shared_site": 0.055, "formation_energy_eV_per_atom": -0.664, "density_g_per_cm3": 7.3, "volume_Å3_per_atom": 17.14, "volume_above_vegards_law_percent": 0.3}, "ground_state": {"method": "r²SCAN", "program": "dft", "energy_above_hull_meV_per_atom": 2}, "notes_on_the_results": {"notes": ["The mixing energy takes the end members on the cell's own k-points, and would be 2.8 meV per atom with them on their usual meshes. In our tests on small cells of metals, the k-points left errors of up to 4 meV per atom in the mixing energy.", "The structure is the supercell's average, in CaNi2Ge2's symmetry, and the atoms lie up to 0.06 Å from its sites. A learned potential took the relaxation's first steps, and DFT finished it.", "The formation energy is relative to fcc Ca, double hcp La, ferromagnetic fcc Ni and diamond Ge."]}, "run_times": {"this_property": ["r²SCAN single point, 12 runs: from 5 s (5 atoms, 400 k-points, light settings) to 21 s (5 atoms, 400 k-points, spin-polarised, light settings) on 4 vCPUs, summing to 1.9 min.", "r²SCAN relaxation, 3 runs (5 atoms, 5 steps): from 11 s to 47 s (both of those: 512 k-points, spin-polarised) on 4 vCPUs, summing to 70 s.", "r²SCAN single point with band energies (5 atoms, 512 k-points, bands at 284 k-points): 12 s on 4 vCPUs (AMD EPYC 9R45).", "The learned potential PET-OMat, first guess at the structure, which DFT may not use (5 atoms): 8 s on 4 vCPUs (AMD EPYC).", "r²SCAN single point, 15 runs: from 7 s (5 atoms, 392 k-points, light settings) to 60 s (5 atoms, 1,440 k-points) on 4 vCPUs (Intel Xeon), summing to 5.3 min.", "r²SCAN single point (80 atoms, 90 k-points): 11 min on 16 vCPUs (Intel Xeon).", "r²SCAN relaxation, 4 runs: from 9 s (5 atoms, 1,125 k-points, 4 steps) to 7.3 min (80 atoms, 36 k-points, 4 steps) on 16 vCPUs (Intel Xeon), summing to 8.0 min.", "r²SCAN single point with band energies (5 atoms, 512 k-points, bands at 284 k-points): 21 s on 4 vCPUs (Intel Xeon).", "The learned potential PET-MAD, relaxations of the shaken end members, with the choice of their supercell (80 atoms): 30 s on 4 vCPUs (Intel Xeon).", "icet and the learned potential PET-MAD, search for a special quasirandom structure, and its relaxation to start DFT from (80 atoms): 34 s on 4 vCPUs (Intel Xeon).", "Together these used 5.9 vCPU-hours.", "Its runs, timed or not, include those on its pure end members."]}}